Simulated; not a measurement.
{"formula": "Mo2NCl7", "space_group": "P-1", "property": "electric field gradients and quadrupole couplings", "method": {"name": "r²SCAN+U+rVV10 (U = 2.7 eV on Mo)", "program": "dft", "known_error": "In our tests on 74 crystals, none a known magnet or with a U, 83 quadrupole couplings lay typically 10% from the measured ones, but small ones can be far off, and in four salts with nearly degenerate d orbitals Fe's Mössbauer splittings were mostly 1.6 to 3 times too large."}, "notes": ["The gradients are for atoms at rest. Vzz is the tensor's principal value of largest size. A coupling is the size of eQVzz/h, for the isotope's tabulated quadrupole moment Q (Stone, IAEA, INDC(NDS)-0833, 2021). A site's number counts its element's sites in the structure's order.", "The gradients are those of the magnetic state, whose order, uneven filling of the orbitals or slight distortion can give a site a gradient or an asymmetry that the structure's symmetry forbids. Where it makes a site's atoms differ, the largest is given. An NQR line leaves out the hyperfine field of that order, which would split it.", "The remaining notes are on the crystal's structure and ground state.", "r²SCAN+U+rVV10 can choose the wrong magnetic order, or give one to a crystal that really has none."], "caution": "Some of these results are doubtful; see the notes after them.", "structure": {"cell": {"a": 9.055, "b": 10.03, "c": 12.803, "alpha": 101.59, "beta": 110.77, "gamma": 99.58}, "sites": [["Mo", "2i", 0.0287, 0.4249, 0.2313], ["Mo", "2i", 0.1318, 0.9265, 0.8323], ["Mo", "2i", 0.3562, 0.0702, 0.6745], ["Mo", "2i", 0.4494, 0.5687, 0.2699], ["N", "2i", 0.2535, 0.0044, 0.7502], ["N", "2i", 0.2514, 0.5027, 0.2506], ["Cl", "2i", 0.0331, 0.9247, 0.1924], ["Cl", "2i", 0.0213, 0.2232, 0.0811], ["Cl", "2i", 0.0567, 0.5736, 0.4001], ["Cl", "2i", 0.0844, 0.4589, 0.8981], ["Cl", "2i", 0.0958, 0.2493, 0.347], ["Cl", "2i", 0.1758, 0.956, 0.4907], ["Cl", "2i", 0.2528, 0.7251, 0.8103], ["Cl", "2i", 0.2481, 0.2748, 0.6845], ["Cl", "2i", 0.327, 1.0434, 1.0118], ["Cl", "2i", 0.4047, 0.7493, 0.1562], ["Cl", "2i", 0.422, 0.5461, 0.6055], ["Cl", "2i", 0.4487, 0.4335, 0.1047], ["Cl", "2i", 0.4641, 0.0652, 0.3106], ["Cl", "2i", 0.4823, 0.7729, 0.4213]], "relaxed_in": "r²SCAN+U+rVV10 (U = 2.7 eV on Mo)", "starting_structure": "a measured one from the Crystallography Open Database"}, "values": {"sites": {"Mo1": {"Vzz_1e21_V_per_m2": -16.0, "asymmetry": 0.26, "isotope": "95Mo", "quadrupole_coupling_size_MHz": 8.51, "highest_NQR_line_MHz": 2.52}, "Mo2": {"Vzz_1e21_V_per_m2": -16.1, "asymmetry": 0.26, "isotope": "95Mo", "quadrupole_coupling_size_MHz": 8.56, "highest_NQR_line_MHz": 2.53}, "Mo3": {"Vzz_1e21_V_per_m2": -12.8, "asymmetry": 0.46, "isotope": "95Mo", "quadrupole_coupling_size_MHz": 6.79, "highest_NQR_line_MHz": 1.96}, "Mo4": {"Vzz_1e21_V_per_m2": -13.0, "asymmetry": 0.45, "isotope": "95Mo", "quadrupole_coupling_size_MHz": 6.91, "highest_NQR_line_MHz": 2.0}, "N1": {"Vzz_1e21_V_per_m2": -4.61, "asymmetry": 0.06, "isotope": "14N", "quadrupole_coupling_size_MHz": 2.28, "highest_NQR_line_MHz": 1.74}, "N2": {"Vzz_1e21_V_per_m2": -4.64, "asymmetry": 0.06, "isotope": "14N", "quadrupole_coupling_size_MHz": 2.29, "highest_NQR_line_MHz": 1.75}, "Cl1": {"Vzz_1e21_V_per_m2": 11.8, "asymmetry": 0.92, "Vzz_axis": "towards a neighbouring Mo", "isotope": "35Cl", "quadrupole_coupling_size_MHz": 23.2, "highest_NQR_line_MHz": 13.2}, "Cl2": {"Vzz_1e21_V_per_m2": -11.8, "asymmetry": 0.41, "Vzz_axis": "at 88° to its shortest bond (to Mo)", "isotope": "35Cl", "quadrupole_coupling_size_MHz": 23.4, "highest_NQR_line_MHz": 12.0}, "Cl3": {"Vzz_1e21_V_per_m2": 11.7, "asymmetry": 0.92, "Vzz_axis": "towards a neighbouring Mo", "isotope": "35Cl", "quadrupole_coupling_size_MHz": 23.2, "highest_NQR_line_MHz": 13.1}, "Cl4": {"Vzz_1e21_V_per_m2": -11.7, "asymmetry": 0.88, "Vzz_axis": "at 88° to its shortest bond (to Mo)", "isotope": "35Cl", "quadrupole_coupling_size_MHz": 23.2, "highest_NQR_line_MHz": 13.0}, "Cl5": {"Vzz_1e21_V_per_m2": -14.1, "asymmetry": 0.03, "Vzz_axis": "at 86° to its shortest bond (to Mo)", "isotope": "35Cl", "quadrupole_coupling_size_MHz": 27.8, "highest_NQR_line_MHz": 13.9}, "Cl6": {"Vzz_1e21_V_per_m2": 11.7, "asymmetry": 0.99, "isotope": "35Cl", "quadrupole_coupling_size_MHz": 23.2, "highest_NQR_line_MHz": 13.4}, "Cl7": {"Vzz_1e21_V_per_m2": -11.8, "asymmetry": 0.42, "Vzz_axis": "at 88° to its shortest bond (to Mo)", "isotope": "35Cl", "quadrupole_coupling_size_MHz": 23.3, "highest_NQR_line_MHz": 12.0}, "Cl8": {"Vzz_1e21_V_per_m2": 11.5, "asymmetry": 0.98, "isotope": "35Cl", "quadrupole_coupling_size_MHz": 22.6, "highest_NQR_line_MHz": 13.0}, "Cl9": {"Vzz_1e21_V_per_m2": -11.7, "asymmetry": 0.88, "Vzz_axis": "at 88° to its shortest bond (to Mo)", "isotope": "35Cl", "quadrupole_coupling_size_MHz": 23.2, "highest_NQR_line_MHz": 13.0}, "Cl10": {"Vzz_1e21_V_per_m2": -15.7, "asymmetry": 0.17, "Vzz_axis": "at 87° to its shortest bond (to Mo)", "isotope": "35Cl", "quadrupole_coupling_size_MHz": 31.1, "highest_NQR_line_MHz": 15.6}, "Cl11": {"Vzz_1e21_V_per_m2": 11.8, "asymmetry": 0.99, "isotope": "35Cl", "quadrupole_coupling_size_MHz": 23.2, "highest_NQR_line_MHz": 13.4}, "Cl12": {"Vzz_1e21_V_per_m2": 12.3, "asymmetry": 0.77, "Vzz_axis": "towards a neighbouring Mo", "isotope": "35Cl", "quadrupole_coupling_size_MHz": 24.3, "highest_NQR_line_MHz": 13.3}, "Cl13": {"Vzz_1e21_V_per_m2": 12.3, "asymmetry": 0.77, "Vzz_axis": "towards a neighbouring Mo", "isotope": "35Cl", "quadrupole_coupling_size_MHz": 24.3, "highest_NQR_line_MHz": 13.3}, "Cl14": {"Vzz_1e21_V_per_m2": 11.5, "asymmetry": 0.97, "Vzz_axis": "towards a neighbouring Mo", "isotope": "35Cl", "quadrupole_coupling_size_MHz": 22.7, "highest_NQR_line_MHz": 13.0}}}, "ground_state": {"method": "r²SCAN+U+rVV10", "program": "dft", "energy_above_hull_meV_per_atom": 229, "magnetic_order": "ferromagnetic"}, "notes_on_the_results": {"notes": ["By Löwdin's projections, Cl10's p orbital along the axis of Vzz holds 1.94 electrons, and the two across it 1.71 each on average; Cl12's p orbital along the axis of Vzz holds 1.62 electrons, and the two across it 1.83 each on average; Cl5's p orbital along the axis of Vzz holds 1.93 electrons, and the two across it 1.73 each on average. These counts move charge from anions to cations, so they compare only between sites with like neighbours, and to about 0.03 electron. In our tests such counts followed large changes of a gradient, but not always those of about 10%.", "Where the asymmetry is near 1, Vzz's sign and axis say little.", "The remaining notes are on the crystal's structure and ground state.", "The crystal's relaxation moved far from the starting structure.", "The electrons with a U may settle in several states, and this is the lowest that a search found in this cell.", "A U works against bonds between atoms of Mo or W, and favours moments in their place. In this crystal, atoms of Mo or W have moments, and their polyhedra share edges or faces. Not all such neighbours really bond. But if these do, their moments, their couplings and the gap may be false, and a form with shorter bonds may be more stable.", "The gap in r²SCAN+U+rVV10 may be too narrow, but a U on Mo or W can also open a gap in a crystal that is really a metal."]}, "run_times": {"this_property": ["r²SCAN+U+rVV10 single point with electric field gradients (40 atoms, 48 k-points, spin-polarised): 2.6 min on 16 vCPUs (AMD EPYC).", "r²SCAN+U+rVV10 single point (40 atoms, 48 k-points, spin-polarised): 4.1 min on 16 vCPUs (AMD EPYC).", "Together these used 1.8 vCPU-hours."]}}